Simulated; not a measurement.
{"formula": "Nb", "space_group": "Im-3m", "property": "sound speeds, the Debye temperature, and rough estimates of the thermal conductivity", "method": {"name": "Christoffel's equation for sound, starting from the crystal as relaxed in optB86b-vdW", "program": "VASP 6.6.1", "run_in": "optB86b-vdW", "by_quantity": ["Debye temperature, longitudinal speed of sound, transverse speed of sound: optB86b-vdW, from the elastic constants"], "in_general": "The elastic constants, from strained cells in the ground state's own method, give the speeds and the Debye temperature. Cahill's model gives the conductivity of a glass, and Slack's formula a rough one for the crystal, with no scattering calculated and the anharmonicity guessed from Poisson's ratio. In our test on 51 measured crystals, with r²SCAN's elastic constants, Slack's was typically off by a factor of 2.6, either way. The ground state's own program gives the stresses. Our own scripts fit the elastic constants to them, and apply the published formulas."}, "values": {"longitudinal_sound_speed_of_a_polycrystal_in_km/s": 4.95, "shear_sound_speed_of_a_polycrystal_in_km/s": 1.7, "Debye_mean_of_the_sound_speeds_in_km/s": 1.86, "highest_sound_speed_in_any_direction_in_km/s": 5.41, "lowest_sound_speed_in_any_direction_in_km/s": 1.26, "acoustic_impedance_of_a_polycrystal_in_MRayl": 42.9, "Debye_temperature_from_the_elastic_constants_in_K": 212, "least_lattice_thermal_conductivity_at_300_K_by_Cahill's_model_in_W/(m_K)": 0.62, "lattice_thermal_conductivity_at_300_K_by_Slack's_formula_in_W/(m_K)": null}, "structure": {"cell": {"a": 3.289}, "sites": [["Nb", "2a", 0, 0, 0]], "relaxed_in": "optB86b-vdW", "starting_structure": "a measured one from the Crystallography Open Database"}, "notes_on_the_results": {"notes": ["Sound, from the elastic constants by VASP's optB86b-vdW: in a polycrystal 4.95 km/s lengthwise and 1.70 in shear, from a bulk modulus of 179 GPa, a shear modulus of 25.2 GPa and a density of 8.67 g/cm³. Its acoustic impedance is 42.9 MRayl.", "The three waves' speeds in km/s are 5.41, 1.26 and 1.26 along a. Over all directions they range from 1.26 to 5.41.", "Debye temperature: 212 K, from a mean speed of 1.86 km/s, which is over the single crystal's directions and weights the slowest waves most.", "Cahill's model gives 0.62 W/(m K) at 300 K for the conductivity that its lattice would have as a glass, which is roughly the least that it could have.", "In optB86b-vdW it is a metal, whose electrons carry and scatter heat, so Slack's estimate is left out."]}, "run_times": {"this_calculation": ["The learned potential PET-OMat, finite-difference Hessian to precondition DFT's relaxation, 2 runs (1 atom): 1 s each on 4 vCPUs (AMD EPYC).", "VASP, optB86b-vdW relaxation in a fixed cell for the elastic constants, 2 runs (1 atom, 29×29×29 k-mesh, 1 step): 1.8 to 2.1 min each on 16 vCPUs (AMD EPYC).", "Together these used 63 vCPU-minutes."]}}